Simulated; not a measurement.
{"formula": "Hf2Ti3Sb2", "space_group": "C2/m", "property": "relaxed structure and formation energy", "method": {"name": "r²SCAN", "program": "dft", "known_error": "On compounds other than oxides and halides in our tests, it missed measured formation enthalpies by 0.06 eV per atom and volumes by 1.6% on average. Its competing phases and elements may have used any of our builds. Put on one zero, their energies agreed within 0.13 meV per atom in nine of ten, but about one magnetic run in fifty ended in another state."}, "notes": ["A learned potential took the relaxation's first steps, and DFT finished it. No distortion of lower symmetry was looked for, except any that an order of spins or orbitals brings, so the crystal may be unstable against one.", "The values with spin–orbit coupling rest on a further run, with no atom moved and the spins started along c. All the others leave it out.", "The hull is built from a list of measured and predicted phases of these elements, in the same method. Most of those were relaxed by a learned potential and then loosely by DFT, which in a few left the potential's cell as it was.", "In our tests the cohesive energies of 22 transition metals missed by 0.4 eV per atom on average, and a compound carries its elements' errors in proportion.", "The states at the Fermi level are averaged over about 0.1 eV.", "A label such as Ti1 counts that element's sites, in the structure's order.", "The formation energy is relative to hcp Hf, ω-Ti (lower in r²SCAN than its usual form) and rhombohedral Sb.", "Our list of phases has no other structure of this formula, so none was compared.", "r²SCAN can give a metal moments that are too large, or that the real one lacks, and can choose the wrong order."], "structure": {"cell": {"a": 10.564, "b": 3.857, "c": 7.344, "beta": 108.27}, "sites": [["Hf", "4i", 0.4022, 0, 0.2573], ["Ti", "2a", 0, 0, 0], ["Ti", "4i", 0.1241, 0, 0.4413], ["Sb", "4i", 0.3209, 0, 0.807]], "relaxed_in": "r²SCAN", "before_relaxation": {"source": "a calculated one from the Alexandria database", "space_group": "C2/m", "cell": {"a": 10.52, "b": 3.921, "c": 7.232, "beta": 107.95}, "sites": [["Hf", "4i", 0.3987, 0, 0.2568], ["Ti", "2a", 0, 0, 0], ["Ti", "4i", 0.1203, 0, 0.4406], ["Sb", "4i", 0.3236, 0, 0.8063]]}}, "values": {"formation_energy_eV_per_atom": -0.451, "energy_above_hull_meV_per_atom": 68, "cohesive_energy_eV_per_atom": 5.0, "band_gap_eV": 0.0, "states_at_fermi_level_per_eV_per_atom": 0.5, "unenhanced_sommerfeld_coefficient_mJ_per_K2_per_mol_of_atoms": 1.17, "density_g_per_cm3": 8.7, "volume_Å3_per_atom": 20.3, "magnetic_order": "antiferromagnetic", "kind_of_order_is_decided_in_this_method": true, "net_moment_μB_per_formula_unit": 0.0, "formation_energy_with_spin_orbit_eV_per_atom": -0.449, "band_gap_with_spin_orbit_eV": 0.0, "states_at_fermi_level_with_spin_orbit_per_eV_per_atom": 0.5, "dimensions_of_bonding": 3, "is_polar": false, "nearest_neighbours_Å": {"Ti–Sb": 2.76, "Hf–Sb": 2.97}, "neighbours": {"Hf": "4 Sb (2 at 2.97, 1 at 3.11 and 1 at 3.15 Å), 7 Ti (4 at 3.01, 2 at 3.10 and 1 at 3.60 Å) and 1 Hf at 3.52 Å", "Ti1": "4 Sb at 2.76 Å, 2 Ti at 3.09 Å and 4 Hf at 3.10 Å", "Ti2": "3 Sb (1 at 2.83 and 2 at 2.84 Å), 4 Ti (1 at 3.01, 1 at 3.09 and 2 at 3.18 Å) and 5 Hf (4 at 3.01 and 1 at 3.60 Å)", "Sb": "5 Ti (2 at 2.76, 1 at 2.83 and 2 at 2.84 Å) and 4 Hf (2 at 2.97, 1 at 3.11 and 1 at 3.15 Å)"}, "shortest_distances_of_other_pairs_Å": {"Sb–Sb": 3.86}, "lowest_mixture_of_other_formulas": [{"formula": "HfTi2Sb", "space_group": "Cmcm", "share_of_atoms": 0.571, "formation_energy_eV_per_atom": -0.467, "structure_is_from": "Alexandria"}, {"formula": "HfTiSb", "space_group": "Pnma", "share_of_atoms": 0.429, "formation_energy_eV_per_atom": -0.589, "structure_is_from": "OQMD"}], "energy_above_that_mixture_meV_per_atom": 68}, "run_times": {"relaxation_and_ground_state": ["The learned potential PET-MAD, first guess at the structure, which DFT may not use (7 atoms): 13 s on 4 vCPUs (AMD EPYC).", "r²SCAN single point, 3 runs (7 atoms): from 10 s to 14 s (both of those: 72 k-points, spin-polarised) on 4 vCPUs (AMD EPYC), summing to 37 s.", "r²SCAN single point, 17 runs (spin-polarised): from 15 s (7 atoms, 384 k-points, light settings) to 67 s (14 atoms, 192 k-points, light settings) on 16 vCPUs (AMD EPYC), summing to 8.4 min.", "r²SCAN relaxation, 3 runs (spin-polarised, 6 steps): from 25 s (7 atoms, 288 k-points) to 44 s (14 atoms, 160 k-points) on 16 vCPUs (AMD EPYC), summing to 1.8 min.", "r²SCAN single point with band energies (14 atoms, 336 k-points, bands at 450 k-points, spin-polarised): 2.1 min on 16 vCPUs (AMD EPYC).", "r²SCAN single point with density of states (14 atoms, 80 k-points, 640-point k-mesh for the density of states, spin-polarised): 37 s on 16 vCPUs (AMD EPYC).", "r²SCAN+SOC single point with density of states (14 atoms, 80 k-points, 640-point k-mesh for the density of states): 3.8 min on 16 vCPUs (AMD EPYC).", "Together these used 4.5 vCPU-hours."]}}